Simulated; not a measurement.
{"material": "C2/m CuAl(001) on Pm-3m PrMg(100)", "family": "joints between two conductors", "design": {"substrate": "PrMg", "film": "CuAl", "fit": 1}, "method": "One abrupt interface between two stoichiometric slabs in vacuum, at 0 K, with the film strained to the substrate. Indices are on the axes of each space group's standard setting. Each crystal was relaxed beforehand in r²SCAN+rVV10 in VASP. The learned potential PET-MAD ranked its faces and endings, and with D3 chose the arrangement, and but for magnetic metals and some other magnets set the film's thinning and inner displacements and each slab's far face, which DFT holds as they are. r²SCAN+rVV10 in our DFT code (PAW, 480 eV, dipole correction) relaxed up to 6 Å on each side of the interface, and the same atoms of each slab alone, for up to three pairs of endings. The values are those of the pair with the highest work of separation less the cost of its two cuts, which is the potential's less what the bare slabs gain in DFT.", "check_against_measurements": {"summary": "The works were compared with published values for 30 pairs. The 6 pairs of solid elements, whose values rest on estimated surface energies, were 0.27 J/m² off (root mean square), but the 24 of a metal on a carbide, nitride or boride, mostly measured as liquid drops and then raised by 28% (the median by which the solid metals' calculated surface energies exceed their liquids' measured surface tensions), were 1.3 J/m² too high on average, and their differences hardly beat predicting none (1.15 against 1.26 J/m²). The work functions of 41 faces, nearly all of elements, were 0.31 eV off, and 0.11 eV too low on average. Works between other compounds, and the distance, are unchecked. About a fifth of the library was added after this comparison: most of its magnets, ordered alloys and semimetals, every crystal of over 24 atoms, and those with Pr, Nd or a noble gas.", "properties": {"work of separation": {"bar": "missed, with an error in a change of 1.18 J/m², against a bar of 0.45 and 1.44 for predicting no change", "least_change_taken_as_resolved": "1.45 J/m²"}, "contact potential": {"bar": "missed, with an error in a change of 0.41 eV, against a bar of 0.30 and 0.82 for predicting no change", "least_change_taken_as_resolved": "0.45 eV"}}}, "warnings": ["The 4f electrons of Pr are held in the core, as for a trivalent atom, by pslibrary's PAW files with an added f projector that was set by agreement with VASP.", "Nothing tests how far the two crystals would react in time, or whether this interface could be grown. Other faces, endings or oxygen contents can give very different values."], "caution": "Some of these results are doubtful; see the notes after them.", "substrate": {"formula": "PrMg", "space_group": "Pm-3m", "lattice_lengths_A": [3.909, 3.909, 3.909], "face": "(100)", "cells_in_the_ending": 1, "outer_planes_before_relaxing": "Pr, Mg at 2.0 Å", "on_the_relaxed_bare_face": "each element's outermost atom lies at a depth of 0.0 Å for Pr and 1.8 Å for Mg", "bare_work_function_eV": 2.58}, "film": {"formula": "CuAl", "space_group": "C2/m", "lattice_lengths_A": [11.932, 4.062, 6.834], "face": "(001)", "cells_in_the_ending": 1, "outer_planes_before_relaxing": "Cu₂, Al₂ at 1.4 Å, Al at 1.7 Å, Cu₂ at 3.0 Å", "on_the_relaxed_bare_face": "each element's outermost atom lies at a depth of 0.0 Å for Cu and 1.0 Å for Al", "note": "The lattice lengths are the unstrained crystal's, and the bare levels the strained film's.", "bare_work_function_eV": 4.5}, "fit": "3 cells of CuAl(001) on 5 of PrMg(100), with [130] along [012], in 76.4 Å² and 120 atoms; the film is strained by +3.6% and +1.5% in the plane and −1.8% along its normal", "values": {"work_of_separation_J_per_m2": 2.7, "shortest_distance_across_A": 2.74, "contact_potential_eV": 1.93}, "standard_errors": {}, "definitions": {"work_of_separation_J_per_m2": "The energy to part the interface into two relaxed slabs, with the film still strained.", "shortest_distance_across_A": "The shortest distance between an atom of the substrate and one of the film.", "contact_potential_eV": "The film's work function less the substrate's, on the bare faces that join."}, "search": ["the learned potential PET-MAD, with D3's dispersion, relaxed 96 placings of 6 pairs of endings, and has a work of separation of 2.98 J/m² for this one", "PrMg ends, before relaxing and in one cell of its face, in Pr, Mg at 2.0 Å", "CuAl ends, before relaxing and in one cell of its face, in Cu₂, Al₂ at 1.4 Å, Al at 1.7 Å, Cu₂ at 3.0 Å", "the potential has no spin, and was given La in place of Pr"], "other_endings": ["in the same DFT with CuAl ending in Cu₂, CuAl₂ at 1.3 Å, Cu₂ at 2.7 Å, which ranks 0.33 J/m² behind: contact potential +2.27 eV and work of separation 2.53 J/m², with a bare work function of 4.85 eV for CuAl and Cu–Pr nearest across (its joined cell's furthest atom, of Pr, moved 0.67 Å)", "in the same DFT with PrMg ending in Mg, Pr at 2.0 Å, which ranks 0.51 J/m² behind: contact potential +0.99 eV and work of separation 2.22 J/m², with a bare work function of 3.51 eV for PrMg and Cu–Mg nearest across (its joined cell's furthest atom, of Mg, moved 0.76 Å)"], "bonding": "shortest distance across 2.74 Å (Cu–Pr, the film's atom first); contacts within 1.17 times their covalent radii and 0.7 Å of both atoms' shortest: Cu–Pr 20.9 per nm² at 2.74–3.44 Å, Cu–Mg 2.6 per nm² at 3.06–3.18 Å, Al–Pr 18.3 per nm² at 3.12–3.50 Å", "structure": {"cell_A": [[3.909, 7.819, 0.0], [-7.819, 3.909, 0.0], [0.0, 0.0, 40.32]], "symbols": "Mg Pr Mg Pr Mg Pr Mg Pr Mg Pr Mg Pr Mg Pr Mg Pr Mg Pr Mg Pr Mg Pr Mg Pr Mg Pr Mg Pr Mg Pr Al Cu Al Cu Cu Al Al Al Cu Cu Al Cu Al Cu Cu Al Al Al Cu Cu Al Cu Al Cu Cu Al Al Al Cu Cu Al Cu Al Cu Cu Al Al Al Cu Cu Al Cu Al Cu Cu Al Al Al Cu Cu Al Cu Al Cu Cu Al Al Al Cu Cu Al Cu Al Cu Cu Al Al Al Cu Cu Al Cu Al Cu Cu Al Al Al Cu Cu Al Cu Al Cu Cu Al Al Al Cu Cu", "substrate_atoms": 30, "positions_from_the_learned_potential_A": [[-1.95, 5.86, 6.86], [-3.91, 3.91, 8.89], [-1.95, 5.86, 10.91], [-4.01, 3.88, 12.89], [-1.92, 5.62, 14.82], [-3.62, 3.89, 16.95], [-1.95, 9.77, 6.86], [-3.91, 7.82, 8.89], [-1.95, 9.77, 10.91], [-3.79, 7.8, 13.04], [-2.25, 10.19, 15.29], [-3.76, 7.89, 17.2], [-5.86, 5.86, 6.86], [-3.91, 11.72, 8.89], [-5.86, 5.86, 10.91], [3.82, 7.77, 12.93], [-5.91, 5.74, 15.13], [-0.73, 0.39, 17.4], [1.96, 5.86, 6.86], [0.0, 3.91, 8.89], [1.96, 5.86, 10.91], [0.13, 3.93, 12.86], [2.05, 5.64, 15.11], [-0.12, 3.55, 17.18], [-1.95, 1.95, 6.86], [0.0, 7.82, 8.89], [-1.95, 1.95, 10.91], [-0.07, 7.86, 12.97], [-1.85, 2.12, 14.67], [-0.01, 7.8, 16.16], [0.22, 0.7, 33.46], [-4.37, 10.03, 33.44], [-3.72, 3.73, 33.26], [-2.2, 10.75, 32.36], [-5.27, 5.39, 32.3], [-4.5, 9.99, 31.01], [-7.06, 4.79, 30.77], [-4.49, 3.47, 30.53], [2.81, 8.08, 29.36], [-2.77, 10.56, 29.31], [-3.77, 5.89, 28.09], [-4.52, 3.46, 28.05], [-6.57, 4.95, 28.01], [2.86, 8.09, 26.79], [-2.71, 10.6, 26.72], [-4.57, 3.43, 25.51], [-4.56, 9.97, 25.3], [-7.15, 4.78, 25.08], [-5.09, 5.43, 23.87], [-2.84, 4.03, 23.8], [-5.17, 3.25, 22.56], [-7.23, 4.8, 22.61], [-4.01, 10.16, 22.49], [-5.08, 5.5, 21.31], [-2.76, 4.05, 21.3], [-6.96, 4.1, 20.27], [-4.54, 3.42, 19.85], [-4.49, 9.85, 19.64], [-2.37, 10.46, 18.32], [-5.7, 5.33, 18.49], [-2.39, 8.52, 33.46], [-3.07, 6.12, 33.44], [1.49, 7.64, 33.26], [-0.9, 6.84, 32.36], [-0.05, 9.29, 32.3], [-3.19, 6.08, 31.01], [-1.84, 8.7, 30.77], [0.72, 7.38, 30.53], [-3.71, 8.08, 29.36], [-1.47, 6.65, 29.31], [-2.47, 1.98, 28.09], [0.7, 7.37, 28.05], [-1.36, 8.86, 28.01], [-3.66, 8.09, 26.79], [-1.41, 6.69, 26.72], [0.65, 7.34, 25.51], [-3.25, 6.06, 25.3], [-1.93, 8.69, 25.08], [0.12, 9.34, 23.87], [2.37, 7.94, 23.8], [0.07, 7.15, 22.52], [-1.99, 8.62, 22.56], [-2.72, 6.24, 22.49], [0.16, 9.32, 21.29], [2.47, 8.02, 21.11], [-1.98, 8.37, 20.05], [0.69, 7.28, 19.62], [-3.34, 5.9, 19.62], [-1.3, 6.35, 18.35], [-0.31, 9.17, 18.55], [-1.09, 4.61, 33.46], [-1.76, 2.21, 33.44], [-5.03, 7.64, 33.26], [0.4, 2.93, 32.36], [1.25, 5.39, 32.3], [-1.89, 2.17, 31.01], [-0.54, 4.79, 30.77], [-5.79, 7.38, 30.53], [-2.41, 4.17, 29.36], [-0.17, 2.74, 29.31], [2.74, 5.89, 28.09], [-5.82, 7.37, 28.05], [-0.05, 4.95, 28.01], [-2.36, 4.18, 26.79], [-0.1, 2.78, 26.72], [-5.87, 7.34, 25.51], [-1.95, 2.15, 25.3], [-0.63, 4.78, 25.08], [1.42, 5.43, 23.87], [-4.15, 7.94, 23.8], [1.42, 3.29, 22.57], [-0.67, 4.72, 22.58], [-1.51, 2.3, 22.54], [1.55, 5.53, 21.35], [-4.1, 7.92, 21.23], [-0.63, 4.84, 20.11], [-5.87, 7.52, 19.59], [-2.14, 2.28, 19.51], [0.05, 2.43, 20.53], [1.5, 5.65, 18.0]], "relaxed_positions_A": [[-1.95, 5.86, 6.86], [-3.91, 3.91, 8.89], [-1.95, 5.86, 10.91], [-3.98, 3.89, 12.8], [-1.93, 5.7, 14.72], [-3.62, 3.89, 16.82], [-1.95, 9.77, 6.86], [-3.91, 7.82, 8.89], [-1.95, 9.77, 10.91], [-3.87, 7.77, 12.95], [-2.21, 10.14, 15.11], [-3.8, 7.9, 17.12], [-5.86, 5.86, 6.86], [-3.91, 11.72, 8.89], [-5.86, 5.86, 10.91], [3.84, 7.78, 12.83], [-5.86, 5.7, 14.97], [-0.75, 0.25, 17.2], [1.96, 5.86, 6.86], [0.0, 3.91, 8.89], [1.96, 5.86, 10.91], [0.1, 3.91, 12.81], [2.02, 5.69, 14.95], [0.01, 3.53, 17.06], [-1.95, 1.95, 6.86], [0.0, 7.82, 8.89], [-1.95, 1.95, 10.91], [-0.03, 7.84, 12.84], [-1.87, 2.07, 14.58], [-0.04, 7.81, 16.17], [0.23, 0.7, 33.49], [-4.35, 10.03, 33.47], [-3.71, 3.73, 33.29], [-2.19, 10.75, 32.39], [-5.25, 5.39, 32.33], [-4.48, 9.99, 31.03], [-7.04, 4.79, 30.8], [-4.47, 3.48, 30.55], [2.82, 8.08, 29.38], [-2.76, 10.56, 29.34], [-3.76, 5.89, 28.11], [-4.5, 3.47, 28.07], [-6.55, 4.96, 28.04], [2.87, 8.09, 26.81], [-2.69, 10.6, 26.74], [-4.55, 3.43, 25.54], [-4.54, 9.97, 25.32], [-7.13, 4.78, 25.11], [-5.08, 5.44, 23.9], [-2.83, 4.04, 23.82], [-5.13, 3.26, 22.53], [-7.2, 4.8, 22.58], [-3.98, 10.17, 22.49], [-5.05, 5.5, 21.3], [-2.73, 4.04, 21.26], [-7.0, 4.31, 20.05], [-4.54, 3.45, 19.77], [-4.5, 9.9, 19.59], [-2.39, 10.46, 18.27], [-5.62, 5.37, 18.28], [-2.37, 8.52, 33.49], [-3.05, 6.12, 33.47], [1.5, 7.64, 33.29], [-0.88, 6.84, 32.39], [-0.04, 9.3, 32.33], [-3.18, 6.08, 31.03], [-1.83, 8.7, 30.8], [0.74, 7.39, 30.55], [-3.69, 8.08, 29.38], [-1.45, 6.66, 29.34], [-2.45, 1.98, 28.11], [0.71, 7.38, 28.07], [-1.34, 8.87, 28.04], [-3.64, 8.09, 26.81], [-1.39, 6.69, 26.74], [0.66, 7.34, 25.54], [-3.24, 6.06, 25.32], [-1.92, 8.69, 25.11], [0.13, 9.34, 23.9], [2.39, 7.94, 23.82], [0.09, 7.16, 22.53], [-1.97, 8.62, 22.55], [-2.72, 6.23, 22.5], [0.18, 9.33, 21.25], [2.51, 8.04, 21.13], [-2.0, 8.4, 19.99], [0.74, 7.31, 19.6], [-3.34, 5.88, 19.53], [-1.29, 6.46, 18.34], [-0.3, 9.2, 18.52], [-1.07, 4.61, 33.49], [-1.75, 2.21, 33.47], [-5.01, 7.64, 33.29], [0.42, 2.94, 32.39], [1.27, 5.39, 32.33], [-1.87, 2.17, 31.03], [-0.52, 4.79, 30.8], [-5.77, 7.39, 30.55], [-2.39, 4.17, 29.38], [-0.15, 2.75, 29.34], [2.76, 5.89, 28.11], [-5.8, 7.38, 28.07], [-0.04, 4.96, 28.04], [-2.34, 4.18, 26.81], [-0.09, 2.78, 26.74], [-5.85, 7.34, 25.54], [-1.93, 2.15, 25.32], [-0.61, 4.78, 25.11], [1.44, 5.44, 23.9], [-4.13, 7.94, 23.82], [1.5, 3.31, 22.6], [-0.65, 4.72, 22.56], [-1.54, 2.28, 22.6], [1.58, 5.54, 21.36], [-4.09, 7.93, 21.2], [-0.61, 4.9, 20.01], [-5.88, 7.5, 19.55], [-2.09, 2.26, 19.39], [-0.02, 2.61, 20.69], [1.47, 5.69, 17.95]], "largest_force_eV_per_A": 0.069}, "notes_on_the_results": {"warnings": ["The joined cell has rearranged, moving an atom of Cu in CuAl by 2.3 Å, and another search could end elsewhere."]}, "run_times": ["structure search with the learned potential PET-MAD and D3 (120 atoms): 346 s on 16 vCPUs (AMD EPYC).", "r²SCAN+rVV10 relaxation of a slab in our DFT code, 5 runs (90 to 120 atoms): 51 to 273 s each on 16 vCPUs (AMD EPYC, Intel Xeon).", "r²SCAN+rVV10 single point of a slab in our DFT code, 5 runs (90 to 120 atoms): 68 to 201 s each on 16 vCPUs (AMD EPYC, Intel Xeon).", "r²SCAN+rVV10 relaxation of a slab in our DFT code, 2 runs (30 atoms): 67 to 177 s each on 16 vCPUs (AMD EPYC, Intel Xeon).", "r²SCAN+rVV10 single point of a slab in our DFT code, 2 runs (30 atoms): 38 to 83 s each on 16 vCPUs (AMD EPYC)."]}